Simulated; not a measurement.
{"formula": "RbAlP2Se7", "space_group": "C2", "property": "Bader charges", "method": {"name": "r²SCAN+rVV10, with Bader's analysis of the density", "program": "our DFT code", "known_error": "In our tests on over 100 crystals, our DFT code's and VASP's mean charges of an element differed by 0.01 e in the median, and by about 0.3 e at most, in perchlorates, where our DFT code's match a calculation with all the electrons."}, "notes": ["Sites are numbered by element in the order of the structure's list, and are given only where an element's atoms differ by 0.05 e or more.", "A Bader charge is not an oxidation state: in a salt it's usually smaller, and in an alloy it also counts how the atoms share the space.", "Our own script averages the atoms' charges, and gives any maximum of the density on a bond between two like atoms of a non-metal or metalloid to those atoms.", "The remaining notes are on the crystal's structure and ground state.", "The gap in r²SCAN+rVV10 is typically 20 to 30% too narrow, by our tests."], "structure": {"cell": {"a": 9.072, "b": 10.145, "c": 6.696, "beta": 97.78}, "sites": [["Rb", "2a", 0, 0, 0], ["Al", "2b", 0, 0.5873, 0.5], ["P", "4c", 0.2022, 0.2397, 0.5765], ["Se", "2b", 0, 0.1032, 0.5], ["Se", "4c", 0.1454, 0.417, 0.7337], ["Se", "4c", 0.1573, 0.6106, 0.2154], ["Se", "4c", 0.1797, 0.7594, 0.6855]], "relaxed_in": "r²SCAN+rVV10", "starting_structure": "a calculated one from the Open Quantum Materials Database"}, "values": {"mean_charges_e": {"Rb": 0.85, "Al": 2.23, "P": 0.52, "Se": -0.59}, "charges_of_unlike_sites_e": {"Se1": -0.28, "Se2": -0.65, "Se3": -0.65, "Se4": -0.63}, "mean_basin_volumes_Å3": {"Rb": 29.8, "Al": 5.6, "P": 15.1, "Se": 34.0}}, "ground_state": {"method": "r²SCAN+rVV10", "program": "our DFT code", "energy_above_hull_meV_per_atom": 2, "magnetic_order": "none"}, "run_times": {"this_property": ["Our DFT code, r²SCAN+rVV10 single point with Bader charges (11 atoms, 128 k-points): 29 s on 16 vCPUs (Intel Xeon)."]}}